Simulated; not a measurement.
{"formula": "La2Cu2O2SeS", "space_group": "P4mm", "property": "relaxed structure and formation energy", "method": {"name": "r²SCAN", "program": "dft", "known_error": "On compounds other than oxides and halides in our tests, it missed measured formation enthalpies by 0.06 eV per atom and volumes by 1.6% on average. Its competing phases and elements may have used any of our builds. Put on one zero, their energies agreed within 0.13 meV per atom in nine of ten, but about one magnetic run in fifty ended in another state."}, "notes": ["A learned potential took the relaxation's first steps, and DFT finished it. No distortion of lower symmetry was looked for, except any that an order of spins or orbitals brings, so the crystal may be unstable against one.", "The hull is built from a list of measured and predicted phases of these elements, in the same method. Most of those were relaxed by a learned potential and then loosely by DFT, which in a few left the potential's cell as it was.", "In our tests the cohesive energies of 22 transition metals missed by 0.4 eV per atom on average, and a compound carries its elements' errors in proportion.", "A label such as La1 counts that element's sites, in the structure's order.", "Our list of phases has no other structure of this formula, so none was compared.", "The relaxed crystal is itself among the listed phases, one from the Materials Project.", "r²SCAN binds monovalent Cu in oxides too weakly against divalent Cu and the metal, by about 0.1 eV for each Cu atom in our test against measurement. So it makes Cu₂O unstable against CuO and Cu, though the real one is stable.", "r²SCAN puts Cu's and Ag's filled d levels too high, so such a compound's gap is typically 0.6 to 1.1 eV too narrow, and can close."], "values": {"formation_energy_eV_per_atom": -2.244, "energy_above_hull_meV_per_atom": 1, "cohesive_energy_eV_per_atom": 5.6, "band_gap_eV": 1.88, "gap_is_direct": true, "least_direct_gap_eV": 1.88, "density_g_per_cm3": 6.49, "volume_Å3_per_atom": 17.53, "magnetic_order": "none", "dimensions_of_bonding": 3, "is_polar": true, "nearest_neighbours_Å": {"La–O": 2.37, "Cu–S": 2.38, "Cu–Se": 2.53}, "neighbours": {"La1": "4 O at 2.37 Å and 4 S at 3.29 Å", "La2": "4 O at 2.37 Å and 4 Se at 3.32 Å [LaO₄Se₄ square antiprism]", "Cu": "2 S at 2.38 Å, 2 Se at 2.53 Å and 4 Cu at 2.84 Å [CuS₂Se₂ tetrahedron, angles 105 to 115°]", "O": "4 La at 2.37 Å", "Se": "4 Cu at 2.53 Å and 4 La at 3.32 Å", "S": "4 Cu at 2.38 Å and 4 La at 3.29 Å"}, "shortest_distances_of_other_pairs_Å": {"La–Cu": 3.56, "La–La": 3.79}, "lowest_mixture_of_other_formulas": [{"formula": "La4Cu4O4Se3S", "space_group": "P4mm", "share_of_atoms": 0.667, "formation_energy_eV_per_atom": -2.234, "structure_is_from": "the Materials Project"}, {"formula": "LaCuOS", "space_group": "P4/nmm", "share_of_atoms": 0.333, "formation_energy_eV_per_atom": -2.268, "structure_is_from": "the Materials Project"}], "energy_above_that_mixture_meV_per_atom": 1}, "structure": {"cell": {"a": 4.017, "c": 8.691}, "sites": [["La", "1a", 0, 0, 0], ["La", "1b", 0.5, 0.5, 0.2883], ["Cu", "2c", 0.5, 0, 0.6621], ["O", "2c", 0.5, 0, 0.1439], ["Se", "1a", 0, 0, 0.485], ["S", "1b", 0.5, 0.5, 0.8097]], "relaxed_in": "r²SCAN", "before_relaxation": {"source": "a calculated one from the Materials Project", "space_group": "P4mm", "cell": {"a": 4.036, "c": 8.713}, "sites": [["La", "1a", 0, 0, 0], ["La", "1b", 0.5, 0.5, 0.2871], ["Cu", "2c", 0.5, 0, 0.6543], ["O", "2c", 0.5, 0, 0.1433], ["Se", "1a", 0, 0, 0.4777], ["S", "1b", 0.5, 0.5, 0.8072]]}}, "notes_on_the_results": {"notes": ["Through its 4 O and 4 S, La1 shares faces with 4 La, edges with 4 La and 4 Cu, and corners with 4 La and 8 Cu. Through its 4 O and 4 Se, La2 shares faces with 4 La, edges with 4 La and 4 Cu, and corners with 4 La and 8 Cu. Through its 2 Se and 2 S, Cu shares edges with 4 La and 4 Cu, and corners with 8 La and 4 Cu (Cu–Se/S–Cu 105 to 115°).", "The formation energy is relative to double hcp La, fcc Cu, O₂ molecules, trigonal Se and orthorhombic S₈.", "No moments survive from a start with parallel spins.", "The band gap is direct, at Γ."]}, "run_times": {"relaxation_and_ground_state": ["r²SCAN single point, 2 runs (8 atoms): 14 s (64 k-points, spin-polarised) and 14 s (294 k-points) on 4 vCPUs (AMD EPYC).", "r²SCAN relaxation (8 atoms, 64 k-points, 6 steps): 13 s on 4 vCPUs (AMD EPYC).", "r²SCAN single point with band energies, 2 runs (8 atoms, 64 k-points): 9 s (bands at 3 k-points) and 13 s (bands at 63 k-points) on 4 vCPUs (AMD EPYC).", "Together these used 4.2 vCPU-minutes."]}}